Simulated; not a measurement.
{"formula": "InAlS3", "space_group": "Cmc2_1", "property": "Seebeck coefficient against doping and temperature", "of": {"carriers": "electrons"}, "method": {"name": "Boltzmann equation at a constant relaxation time, on r²SCAN's bands with spin–orbit coupling and without rVV10", "program": "The DFT code and BoltzTraP2 26.3.1", "known_error": "In our only tests with gaps over 1 eV in r²SCAN, on three oxides and TiCoSb, whose gaps reach 2.2 eV, it fell short of all 14 measured coefficients, typically by a third. Our checks add no k-points between the lines that a note describes, so a value can occasionally be off by several times what they show, above all where many bands cross near an edge, as in a supercell."}, "notes": ["Each mass is that of one parabolic band with as many electrons and the same conductivity or Seebeck coefficient.", "The values without an axis are for grains of all orientations side by side.", "While one sign of carrier conducts, the coefficient depends on how the relaxation time changes with energy, and not on its length. The second set of values has scattering in proportion to the density of states, which in doped crystals missed measurements by more, nearly always falling short, and sometimes had the wrong sign.", "Doping only moves the Fermi level in the static crystal's bands, which is crude at 10²¹ per cm³. Phonon drag and polarons are left out, and whether the crystal can be so doped or so heated isn't calculated.", "The remaining notes are on the crystal's structure and ground state.", "The gap in r²SCAN+rVV10 is typically 20 to 30% too narrow, by our tests."], "caution": "Some of these results are doubtful; see the notes after them.", "values": {"net_doping_per_cm3": [1e+18, 1e+19, 1e+20, 1e+21], "seebeck_coefficient_microvolt_per_K": {"300 K": [-486, -291, -122, -38], "600 K": [-587, -390, -204, -84], "900 K": [-656, -458, -268, -125]}, "seebeck_coefficient_with_scattering_by_density_of_states_microvolt_per_K": {"300 K": [-428, -234, -68, -9], "600 K": [-519, -322, -137, -27], "900 K": [-578, -380, -190, -54]}, "seebeck_coefficient_by_axis_microvolt_per_K": {"a": {"300 K": [-491, -297, -129, -28], "600 K": [-593, -396, -208, -67], "900 K": [-653, -455, -262, -106]}, "b": {"300 K": [-490, -295, -124, -23], "600 K": [-580, -382, -193, -50], "900 K": [-631, -433, -239, -77]}, "c": {"300 K": [-478, -282, -111, -60], "600 K": [-585, -388, -206, -119], "900 K": [-675, -478, -291, -162]}}, "conductivity_over_relaxation_time_1e18_per_ohm_m_s": {"300 K": [0.045, 0.44, 4.0, 23], "600 K": [0.036, 0.36, 3.4, 23], "900 K": [0.031, 0.3, 2.9, 23]}, "conductivity_over_relaxation_time_by_axis_1e18_per_ohm_m_s": {"a": {"300 K": [0.057, 0.57, 5.3, 34], "600 K": [0.049, 0.49, 4.6, 31], "900 K": [0.041, 0.41, 4.0, 29]}, "b": {"300 K": [0.029, 0.29, 2.7, 12], "600 K": [0.024, 0.24, 2.2, 12], "900 K": [0.019, 0.19, 1.7, 11]}, "c": {"300 K": [0.048, 0.47, 4.0, 24], "600 K": [0.036, 0.36, 3.3, 26], "900 K": [0.032, 0.32, 3.0, 28]}}, "fermi_level_above_the_conduction_band_bottom_eV": {"300 K": [-0.08, -0.02, 0.07, 0.27], "600 K": [-0.23, -0.11, 0.03, 0.25], "900 K": [-0.4, -0.22, -0.03, 0.23]}, "conductivity_mass_in_electron_masses": {"300 K": [0.63, 0.64, 0.71, 1.2], "600 K": [0.77, 0.78, 0.84, 1.2], "900 K": [0.92, 0.93, 0.97, 1.2]}, "seebeck_mass_in_electron_masses": {"300 K": [0.94, 0.95, 0.99, 1.3], "600 K": [1.0, 1.0, 1.1, 1.5], "900 K": [1.2, 1.2, 1.2, 1.6]}, "highest_power_factor_over_relaxation_time_1e10_W_per_m_K2_s": {"300 K": 6.0, "600 K": 16, "900 K": 35}, "doping_at_that_power_factor_per_cm3": {"300 K": 8e+19, "600 K": 1e+21, "900 K": 1e+21}, "seebeck_coefficient_at_that_power_factor_microvolt_per_K": {"300 K": -138, "600 K": -84, "900 K": -125}, "with_a_coefficient_of_at_least_100_microvolt_per_K": {"highest_power_factor_over_relaxation_time_1e10_W_per_m_K2_s": {"600 K": 16}, "doping_at_that_power_factor_per_cm3": {"600 K": 3e+20}, "seebeck_coefficient_at_that_power_factor_microvolt_per_K": {"600 K": -138}}, "gap_of_these_bands_eV": 2.44}, "structure": {"cell": {"a": 3.756, "b": 18.111, "c": 6.151}, "sites": [["In", "4a", 0, 0.1163, 0], ["Al", "4a", 0, 0.3294, 0.0484], ["S", "4a", 0, 0.1085, 0.3883], ["S", "4a", 0, 0.2328, 0.7684], ["S", "4a", 0, 0.4346, 0.2968]], "relaxed_in": "r²SCAN+rVV10", "starting_structure": "a calculated one from the Alexandria database"}, "ground_state": {"method": "r²SCAN+rVV10", "program": "dft", "energy_above_hull_meV_per_atom": 77, "magnetic_order": "none"}, "notes_on_the_results": {"notes": ["The bands have a gap of 2.44 eV, against a gap of 2.44 eV without spin–orbit coupling.", "Within 0.3 eV of their bottom, the conduction bands have minima at a point near k = (0, 1, 0.2) (2 valleys) and at Γ (one valley, 0.12 eV higher). Here k is in the reciprocal axes of the conventional cell. Valleys with a barrier of under 15 meV between them count as one. Where two bands cross, the interpolation can make the crossing look like a valley.", "The sums count the calculated bands' states within 1.2 eV of the band edges, with BoltzTraP2's limit on the Fermi function's argument (fd._FD_XMAX) set to 60. For the second set, our script finds the mean squared velocity at each energy in bins of 0.005 meV, on up to eight randomly shifted k-meshes.", "BoltzTraP2 interpolated the bands from 481 k-points that symmetry leaves distinct, and misses further points near the edges by about 1 meV. The crystal's lattice planes lie up to 9.1 Å apart, so each k-point near a band edge was put on a line of 16 across the zone, at right angles to those planes. As a check, the sums were repeated with lines of half as many, and with a Fourier series that is smoother from one line to the next, each time with other random shifts. That changes the given tables of Seebeck coefficients and conductivities by 1% or less, with a coefficient's size taken as at least 86 μV/K and at most 500.", "The highest power factor is sought among the dopings of 10¹⁷ to 10²¹ per cm³ that give the coefficient the carriers' own sign, and leave the Fermi level within 0.5 eV of the gap. At 600 and 900 K it is still rising at one of those limits. At 600 K its coefficient is under 100 μV/K in size, so the carriers' own conduction of heat would leave a poor thermoelectric.", "The remaining notes are on the crystal's structure and ground state.", "Another structure of this formula, one from the Materials Project in space group P6_1, lies 73 meV per atom below the crystal."]}, "run_times": {"this_property": ["r²SCAN single point, 2 runs (10 atoms): 7 s (48 k-points) and 17 s (200 k-points) on 4 vCPUs (AMD EPYC).", "r²SCAN single point with band energies, 3 runs (10 atoms, 48 k-points): from 11 s (bands at 14 k-points) to 21 s (bands at 63 k-points) on 4 vCPUs (AMD EPYC), summing to 51 s.", "r²SCAN+SOC single point with band energies, 3 runs (10 atoms, 48 k-points): from 8 s (bands at 42 k-points) to 47 s (bands at 132 k-points) on 16 vCPUs, summing to 81 s.", "r²SCAN+SOC single point with band energies, 2 runs (10 atoms, 48 k-points, bands at 153 k-points): 3.6 to 5.2 min each on 4 vCPUs (Intel Xeon).", "BoltzTraP2, band interpolation and Boltzmann transport, 3 runs (10 atoms, 22 bands): from 28 s (481 irreducible k-points) to 30 s (315 irreducible k-points) on 4 vCPUs (AMD EPYC), summing to 86 s.", "BoltzTraP2, band interpolation and search for valleys (10 atoms, 22 bands, 181 irreducible k-points): 5 s on 4 vCPUs (AMD EPYC).", "Together these used 68 vCPU-minutes."]}}